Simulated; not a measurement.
{"formula": "K3NaRe2O9", "space_group": "P6_3/mmc", "property": "infrared spectrum", "method": {"name": "r²SCAN, from the harmonic vibrations at Γ and the Born charges", "program": "dft", "known_error": "In our tests of r²SCAN on 200 measured infrared and Raman lines of 41 crystals, half of the frequencies were within 1.6% and nine in ten within 7%, soft ones worst, but no intensity was compared with a measurement."}, "notes": ["By symmetry, the optical modes are 5A1g + 6E1g + 8E2g, seen in Raman spectra alone; 6A2u + 8E1u, seen in infrared spectra alone; and A1u + 2A2g + 6B1g + 2B1u + B2g + 6B2u + 7E2u, seen in neither.", "Only a few kinds of bond are examined in naming a mode's motion, so it may also stretch others.", "The lines are at their harmonic, transverse frequencies, and a negative one is imaginary. Stability away from Γ wasn't calculated. Intensities are areas, averaged over directions and for a mole of the formula as it's written. A relative one has the largest as 100, and is null where symmetry forbids the line. Brackets give the direction of the field that is absorbed. Only the main shares of the kinetic energy are given.", "The values leave out spin–orbit coupling.", "The remaining notes are on the crystal's structure and ground state.", "The gap in r²SCAN is typically 20 to 30% too narrow, by our tests."], "caution": "Some of these results are doubtful; see the notes after them.", "values": {"infrared_active_lines": 14, "strongest_line_cm-1": null, "as_calculated_for_the_unstable_structure": {"strongest_line_cm-1": 858, "its_intensity_km_per_mol": 2362, "total_intensity_km_per_mol": 6625, "highest_polar_longitudinal_frequency_cm-1": 936, "lines": [{"frequency_cm-1": -128, "symmetry": "E1g", "relative_intensity": null, "raman_active": true, "kinetic_energy": "O 74%, Re 25%", "motion": "bends Re₂O₉ groups"}, {"frequency_cm-1": -111, "symmetry": "E2u", "relative_intensity": null, "raman_active": false, "kinetic_energy": "O 51%, Re 44%", "motion": "bends Re₂O₉ groups"}, {"frequency_cm-1": -27, "symmetry": "A2g", "relative_intensity": null, "raman_active": false, "kinetic_energy": "O 100%", "motion": "turns Re₂O₉ groups"}, {"frequency_cm-1": 40, "symmetry": "E2g", "relative_intensity": null, "raman_active": true, "kinetic_energy": "Re 55%, O 23%, K 22%", "motion": "shifts Re₂O₉ groups"}, {"frequency_cm-1": 41, "symmetry": "E1g", "relative_intensity": null, "raman_active": true, "kinetic_energy": "Re 59%, O 35%", "motion": "turns Re₂O₉ groups"}, {"frequency_cm-1": 51, "symmetry": "E2u", "relative_intensity": null, "raman_active": false, "kinetic_energy": "O 58%, Re 38%", "motion": "turns Re₂O₉ groups"}, {"frequency_cm-1": 52, "symmetry": "B2g", "relative_intensity": null, "raman_active": false, "kinetic_energy": "O 100%", "motion": "bends Re₂O₉ groups"}, {"frequency_cm-1": 55, "symmetry": "B1u", "relative_intensity": null, "raman_active": false, "kinetic_energy": "O 100%", "motion": "turns Re₂O₉ groups"}, {"frequency_cm-1": 61, "symmetry": "B1g", "relative_intensity": null, "raman_active": false, "kinetic_energy": "Re 43%, K 39%, O 18%", "motion": "shifts Re₂O₉ groups"}, {"frequency_cm-1": 84, "symmetry": "A2u (∥ c)", "relative_intensity": 4, "raman_active": false, "kinetic_energy": "K 88%"}, {"frequency_cm-1": 87, "symmetry": "B1g", "relative_intensity": null, "raman_active": false, "kinetic_energy": "K 64%, Re 32%"}, {"frequency_cm-1": 89, "symmetry": "A1u", "relative_intensity": null, "raman_active": false, "kinetic_energy": "O 100%", "motion": "bends Re₂O₉ groups"}, {"frequency_cm-1": 106, "symmetry": "A1g", "relative_intensity": null, "raman_active": true, "kinetic_energy": "K 98%"}, {"frequency_cm-1": 108, "symmetry": "E1u (⊥ c)", "relative_intensity": 10, "raman_active": false, "kinetic_energy": "K 89%"}, {"frequency_cm-1": 110, "symmetry": "E2g", "relative_intensity": null, "raman_active": true, "kinetic_energy": "K 84%"}, {"frequency_cm-1": 118, "symmetry": "B2u", "relative_intensity": null, "raman_active": false, "kinetic_energy": "K 98%"}, {"frequency_cm-1": 121, "symmetry": "A2u (∥ c)", "relative_intensity": 0, "raman_active": false, "kinetic_energy": "K 91%"}, {"frequency_cm-1": 123, "symmetry": "E2u", "relative_intensity": null, "raman_active": false, "kinetic_energy": "K 94%"}, {"frequency_cm-1": 124, "symmetry": "B1g", "relative_intensity": null, "raman_active": false, "kinetic_energy": "K 96%"}, {"frequency_cm-1": 125, "symmetry": "E1g", "relative_intensity": null, "raman_active": true, "kinetic_energy": "K 92%"}, {"frequency_cm-1": 125, "symmetry": "E1u (⊥ c)", "relative_intensity": 8, "raman_active": false, "kinetic_energy": "K 89%"}, {"frequency_cm-1": 128, "symmetry": "E2g", "relative_intensity": null, "raman_active": true, "kinetic_energy": "K 92%"}, {"frequency_cm-1": 156, "symmetry": "A2g", "relative_intensity": null, "raman_active": false, "kinetic_energy": "O 100%", "motion": "bends Re₂O₉ groups"}, {"frequency_cm-1": 160, "symmetry": "B1u", "relative_intensity": null, "raman_active": false, "kinetic_energy": "O 100%", "motion": "bends Re₂O₉ groups"}, {"frequency_cm-1": 180, "symmetry": "E2g", "relative_intensity": null, "raman_active": true, "kinetic_energy": "O 96%", "motion": "bends Re₂O₉ groups"}, {"frequency_cm-1": 192, "symmetry": "E1u (⊥ c)", "relative_intensity": 0, "raman_active": false, "kinetic_energy": "O 93%", "motion": "bends Re₂O₉ groups"}, {"frequency_cm-1": 203, "symmetry": "B2u", "relative_intensity": null, "raman_active": false, "kinetic_energy": "Re 48%, Na 33%, O 18%", "motion": "bends Re₂O₉ groups"}, {"frequency_cm-1": 223, "symmetry": "E2u", "relative_intensity": null, "raman_active": false, "kinetic_energy": "Na 96%"}, {"frequency_cm-1": 224, "symmetry": "E1u (⊥ c)", "relative_intensity": 10, "raman_active": false, "kinetic_energy": "Na 92%"}, {"frequency_cm-1": 225, "symmetry": "A1g", "relative_intensity": null, "raman_active": true, "kinetic_energy": "Re 81%, O 18%", "motion": "bends Re₂O₉ groups"}, {"frequency_cm-1": 232, "symmetry": "A2u (∥ c)", "relative_intensity": 8, "raman_active": false, "kinetic_energy": "Na 94%"}, {"frequency_cm-1": 256, "symmetry": "B2u", "relative_intensity": null, "raman_active": false, "kinetic_energy": "Na 63%, Re 35%"}, {"frequency_cm-1": 330, "symmetry": "E1u (⊥ c)", "relative_intensity": 4, "raman_active": false, "kinetic_energy": "O 92%", "motion": "bends Re₂O₉ groups"}, {"frequency_cm-1": 331, "symmetry": "E2u", "relative_intensity": null, "raman_active": false, "kinetic_energy": "O 99%", "motion": "bends Re₂O₉ groups"}, {"frequency_cm-1": 336, "symmetry": "E2g", "relative_intensity": null, "raman_active": true, "kinetic_energy": "O 92%", "motion": "bends Re₂O₉ groups"}, {"frequency_cm-1": 337, "symmetry": "A2u (∥ c)", "relative_intensity": 23, "raman_active": false, "kinetic_energy": "O 80%, Re 19%", "motion": "bends Re₂O₉ groups"}, {"frequency_cm-1": 342, "symmetry": "E1g", "relative_intensity": null, "raman_active": true, "kinetic_energy": "O 99%", "motion": "bends Re₂O₉ groups"}, {"frequency_cm-1": 375, "symmetry": "A1g", "relative_intensity": null, "raman_active": true, "kinetic_energy": "O 88%", "motion": "bends Re₂O₉ groups"}, {"frequency_cm-1": 375, "symmetry": "B1g", "relative_intensity": null, "raman_active": false, "kinetic_energy": "O 89%", "motion": "bends Re₂O₉ groups"}, {"frequency_cm-1": 379, "symmetry": "B2u", "relative_intensity": null, "raman_active": false, "kinetic_energy": "O 87%", "motion": "bends Re₂O₉ groups"}, {"frequency_cm-1": 388, "symmetry": "E2g", "relative_intensity": null, "raman_active": true, "kinetic_energy": "O 88%", "motion": "bends Re₂O₉ groups"}, {"frequency_cm-1": 389, "symmetry": "E1u (⊥ c)", "relative_intensity": 30, "raman_active": false, "kinetic_energy": "O 87%", "motion": "bends Re₂O₉ groups"}, {"frequency_cm-1": 502, "symmetry": "E1g", "relative_intensity": null, "raman_active": true, "kinetic_energy": "O 99%", "motion": "stretches Re–O antisymmetrically"}, {"frequency_cm-1": 504, "symmetry": "E2u", "relative_intensity": null, "raman_active": false, "kinetic_energy": "O 99%", "motion": "stretches Re–O antisymmetrically"}, {"frequency_cm-1": 526, "symmetry": "E1u (⊥ c)", "relative_intensity": 13, "raman_active": false, "kinetic_energy": "O 99%", "motion": "stretches Re–O"}, {"frequency_cm-1": 526, "symmetry": "E2g", "relative_intensity": null, "raman_active": true, "kinetic_energy": "O 99%", "motion": "stretches Re–O"}, {"frequency_cm-1": 600, "symmetry": "A2u (∥ c)", "relative_intensity": 46, "raman_active": false, "kinetic_energy": "O 92%", "motion": "stretches Re–O"}, {"frequency_cm-1": 660, "symmetry": "A1g", "relative_intensity": null, "raman_active": true, "kinetic_energy": "O 97%", "motion": "stretches Re–O symmetrically"}, {"frequency_cm-1": 661, "symmetry": "B2u", "relative_intensity": null, "raman_active": false, "kinetic_energy": "O 97%", "motion": "stretches Re–O symmetrically"}, {"frequency_cm-1": 664, "symmetry": "B1g", "relative_intensity": null, "raman_active": false, "kinetic_energy": "O 91%", "motion": "stretches Re–O"}, {"frequency_cm-1": 833, "symmetry": "E1g", "relative_intensity": null, "raman_active": true, "kinetic_energy": "O 92%", "motion": "stretches Re–O antisymmetrically"}, {"frequency_cm-1": 840, "symmetry": "E2g", "relative_intensity": null, "raman_active": true, "kinetic_energy": "O 90%", "motion": "stretches Re–O antisymmetrically"}, {"frequency_cm-1": 851, "symmetry": "E2u", "relative_intensity": null, "raman_active": false, "kinetic_energy": "O 92%", "motion": "stretches Re–O antisymmetrically"}, {"frequency_cm-1": 858, "symmetry": "E1u (⊥ c)", "relative_intensity": 100, "raman_active": false, "kinetic_energy": "O 90%", "motion": "stretches Re–O antisymmetrically"}, {"frequency_cm-1": 907, "symmetry": "A2u (∥ c)", "relative_intensity": 25, "raman_active": false, "kinetic_energy": "O 99%", "motion": "stretches Re–O symmetrically"}, {"frequency_cm-1": 938, "symmetry": "B1g", "relative_intensity": null, "raman_active": false, "kinetic_energy": "O 97%", "motion": "stretches Re–O symmetrically"}, {"frequency_cm-1": 939, "symmetry": "B2u", "relative_intensity": null, "raman_active": false, "kinetic_energy": "O 97%", "motion": "stretches Re–O symmetrically"}, {"frequency_cm-1": 940, "symmetry": "A1g", "relative_intensity": null, "raman_active": true, "kinetic_energy": "O 97%", "motion": "stretches Re–O symmetrically"}]}}, "structure": {"cell": {"a": 5.997, "c": 14.309}, "sites": [["K", "2b", 0, 0, 0.25], ["K", "4f", "1/3", "2/3", 0.1155], ["Na", "2a", 0, 0, 0], ["Re", "4f", "1/3", "2/3", 0.6488], ["O", "6h", 0.5298, 0.0596, 0.25], ["O", "12k", 0.1819, 0.3638, 0.5935]], "relaxed_in": "r²SCAN", "starting_structure": "a calculated one from the Materials Project"}, "ground_state": {"method": "r²SCAN", "program": "dft", "energy_above_hull_meV_per_atom": 0, "magnetic_order": "none"}, "notes_on_the_results": {"notes": ["No line or strength counts as a value, since the structure is unstable.", "The Born charges, as means over directions and each element's atoms, are 1.22 for K, 1.52 for Na, 4.55 for Re and −1.59 for O. A line's dipole needn't follow from the mean Born charges, since their principal values run from 0.63 to 1.40 for K and from −2.81 to −0.80 for O.", "An imaginary frequency means that in r²SCAN the crystal would distort along that vibration. Moving the atoms along the vibration at 128i cm⁻¹ would lower the space group to C2/c or C2/m, or further, depending on how its components are combined."]}, "run_times": {"this_property": ["r²SCAN DFPT Γ-point phonons, permittivity and Born charges with their ground state (30 atoms, 50 k-points, further k-points of its own for the field's response): 2.2 min on 16 vCPUs (Intel Xeon)."]}}